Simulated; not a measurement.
{"formula": "Ca5In2N4", "space_group": "Cmce", "property": "electric field gradients and quadrupole couplings", "method": {"name": "r²SCAN", "program": "dft", "known_error": "In our tests on 74 crystals, none a known magnet or with a U, 83 quadrupole couplings lay typically 10% from the measured ones, but small ones can be far off, and in four salts with nearly degenerate d orbitals Fe's Mössbauer splittings were mostly 1.6 to 3 times too large."}, "notes": ["The gradients are for atoms at rest. Vzz is the tensor's principal value of largest size. A coupling is the size of eQVzz/h, for the isotope's tabulated quadrupole moment Q (Stone, IAEA, INDC(NDS)-0833, 2021). A site's number counts its element's sites in the structure's order.", "Spin–orbit coupling is left out, which can move the gradients at and beside In. In our tests it moved some heavy elements' by next to nothing, and Bi's in Bi₂Se₃ by over half.", "The gradients are those of the magnetic state, whose order, uneven filling of the orbitals or slight distortion can give a site a gradient or an asymmetry that the structure's symmetry forbids. Where it makes a site's atoms differ, the largest is given. An NQR line leaves out the hyperfine field of that order, which would split it."], "values": {"sites": {"Ca1": {"Vzz_1e21_V_per_m2": 9.14, "asymmetry": 0.03, "isotope": "43Ca", "quadrupole_coupling_size_MHz": 9.02, "highest_NQR_line_MHz": 1.93}, "Ca2": {"Vzz_1e21_V_per_m2": 5.89, "asymmetry": 0.39, "isotope": "43Ca", "quadrupole_coupling_size_MHz": 5.81, "highest_NQR_line_MHz": 1.23}, "Ca3": {"Vzz_1e21_V_per_m2": -4.02, "asymmetry": 0.37, "isotope": "43Ca", "quadrupole_coupling_size_MHz": 3.97, "highest_NQR_line_MHz": 0.839}, "In": {"Vzz_1e21_V_per_m2": 12.1, "asymmetry": 0.57, "Vzz_axis": "along a", "isotope": "115In", "quadrupole_coupling_size_MHz": 226, "highest_NQR_line_MHz": 36.7}, "N1": {"Vzz_1e21_V_per_m2": 3.23, "asymmetry": 0.16, "isotope": "14N", "quadrupole_coupling_size_MHz": 1.6, "highest_NQR_line_MHz": 1.26}, "N2": {"Vzz_1e21_V_per_m2": 3.64, "asymmetry": 0.0, "isotope": "14N", "quadrupole_coupling_size_MHz": 1.8, "highest_NQR_line_MHz": 1.35}}}, "structure": {"cell": {"a": 4.876, "b": 11.561, "c": 14.76}, "sites": [["Ca", "4a", 0, 0, 0], ["Ca", "8f", 0, 0.1263, 0.326], ["Ca", "8f", 0, 0.2309, 0.5753], ["In", "8f", 0, 0.0919, 0.8043], ["N", "8f", 0, 0.0913, 0.1543], ["N", "8f", 0, 0.1944, 0.926]], "relaxed_in": "r²SCAN", "starting_structure": "a guess, made by putting other elements into another crystal's structure, and relaxing or resizing it with learned potentials"}, "ground_state": {"method": "r²SCAN", "program": "dft", "energy_above_hull_meV_per_atom": 8, "magnetic_order": "antiferromagnetic", "kind_of_order_is_decided_in_this_method": false}, "notes_on_the_results": {"notes": ["By Löwdin's projections, In's p orbital along the axis of Vzz holds 0.70 electrons, and the two across it 0.62 each on average. These counts move charge from anions to cations, so they compare only between sites with like neighbours, and to about 0.03 electron. In our tests an imbalance of under 0.2 electron followed the gradient poorly.", "At Ca1, Ca2, Ca3, N1 and N2, a coarser mesh of k-points may change the gradient by up to a quarter, or by 0.04 × 10²¹ V/m² where it is small.", "The remaining notes are on the crystal's structure and ground state.", "The magnetic order is undecided, since the lowest states are too close to rank with confidence. Each spin is spread over several atoms or lies between them. The spin density's absolute value adds up to 0.56 μB per formula unit, and the moments within atomic spheres, without their signs, to 0.11. The state that counts as parallel spins has a net moment of 0.58 μB per formula unit. DFT often gives a metal weak moments that the real one lacks, so this one's may not be real.", "Another opposed order of its spins, which wasn't relaxed, may lie as low, and would have somewhat different moments and bands."]}, "run_times": {"this_property": ["r²SCAN single point with electric field gradients, 2 runs (44 atoms, spin-polarised): 3.3 min (80 k-points) and 15 min (192 k-points) on 16 vCPUs (Intel Xeon).", "r²SCAN single point (44 atoms, 120 k-points, spin-polarised): 6.3 min on 16 vCPUs (Intel Xeon).", "Together these used 6.6 vCPU-hours."]}}